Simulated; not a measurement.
{"formula": "Rb2KCeF6", "space_group": "P2_1/c", "property": "effective masses", "method": {"name": "r²SCAN+U without spin–orbit coupling or phonons, as the bare bands' conductivity masses, averaged over each edge's carriers at 300 K", "program": "The DFT code and BoltzTraP2 26.3.1"}, "notes": ["A carrier's mass is the harmonic mean over directions.", "The distance to the next band is the least at one k-point, among the states within 0.1 eV of the edge.", "A density-of-states mass is that of one band with both spins which would hold as many carriers.", "The moments are held in their order, which a real crystal may have lost at 300 K. Another order, even of nearly the same energy, can halve or double a heavy mass.", "Values are capped at 50 mₑ. A heavier mass is only rough, and the interpolation's noise can make it far too light.", "These masses can depend strongly on the U, and with the same U two codes differed by a quarter in one of our tests. Real carriers in such a crystal may hop as small polarons, which are left out.", "The remaining notes are on the crystal's structure and ground state.", "In our tests on UO₂, CeO₂ and CeF₃, the gap in r²SCAN+U was about 1 to 3 eV too narrow (against the measured gaps in Chen and Kaltsoyannis, J. Phys. Chem. C 126, 11426, 2022; Lukens et al., Chemical Science, 2023; and Itoh et al., Journal of Luminescence, 2009).", "r²SCAN+U can choose the wrong magnetic order, or give one to a crystal that really has none."], "caution": "Some of these results are doubtful; see the notes after them.", "structure": {"cell": {"a": 6.595, "b": 6.8, "c": 11.34, "beta": 124.57}, "sites": [["Rb", "4e", 0.2283, 0.0509, 0.7464], ["K", "2a", 0, 0, 0], ["Ce", "2d", 0.5, 0, 0.5], ["F", "4e", 0.1717, 0.1897, 0.4503], ["F", "4e", 0.2489, 0.7279, 0.4354], ["F", "4e", 0.3745, 0.0491, 0.2671]], "relaxed_in": "r²SCAN+U (U = 1 eV on Ce)", "starting_structure": "a guess, made by putting other elements into another crystal's structure, and relaxing or resizing it with learned potentials"}, "values": {"electron_mass_mₑ": "over 50", "electron_masses_by_direction_mₑ": {"at 4° from the normal to the bc plane": "over 50", "along b": "over 50", "at 4° from c": "over 50"}, "electron_density_of_states_mass_mₑ": 39, "effective_density_of_conduction_states_at_300_K_per_cm3": 6.1e+21, "conduction_bottom_at": "Γ", "distance_to_the_next_conduction_band_of_its_spin_eV": 0.0, "distance_to_the_conduction_bottom_of_the_other_spin_eV": 0.03, "hole_mass_mₑ": "over 50", "hole_masses_by_direction_mₑ": {"at 16° from c": "over 50", "along b": "over 50", "at 16° from the normal to the bc plane": "over 50"}, "hole_density_of_states_mass_mₑ": 30, "effective_density_of_valence_states_at_300_K_per_cm3": 4.1e+21, "valence_top_at": "Γ", "distance_to_the_next_valence_band_of_its_spin_eV": 0.0, "distance_to_the_valence_top_of_the_other_spin_eV": "over 3"}, "ground_state": {"method": "r²SCAN+U", "program": "dft", "energy_above_hull_meV_per_atom": 24, "magnetic_order": "ferromagnetic", "kind_of_order_is_decided_in_this_method": false}, "notes_on_the_results": {"notes": ["Electrons, whose edge lies at Γ: 320 mₑ at 4° from the normal to the bc plane, 390 along b and 400 at 4° from c, with a harmonic mean of 370. Their density-of-states mass, that of one band with both spins which would hold as many carriers as all their valleys do, is 38.9 mₑ. At the edge's own wavevector, the next band of its spin lies 0.01 eV higher. Among the states within 0.1 eV of the edge, that vertical distance falls to zero. The other spin's edge lies about 0.03 eV higher.", "Holes, whose edge lies at Γ: 3700 mₑ at 16° from c, 11000 along b and 14000 at 16° from the normal to the bc plane, with a harmonic mean of 6800. Their density-of-states mass, that of one band with both spins which would hold as many carriers as all their valleys do, is 30.1 mₑ. At the edge's own wavevector, the next band of its spin lies 0.01 eV lower. Among the states within 0.1 eV of the edge, that vertical distance falls to zero. The other spin's edge lies about 4.70 eV lower.", "The conduction band may be cerium's 4f, which r²SCAN misplaces.", "The interpolation failed our checks on a uniform k-mesh of 120 points, so these masses are from one of 972, with any finer points near the band edges.", "The remaining notes are on the crystal's structure and ground state.", "The magnetic order is undecided, since the lowest states are too close to rank with confidence."], "on_the_method": {"known_error": "We have no test on magnets or on bands as narrow as its electrons' and holes', whose masses depend strongly on the functional and the U, and whose real carriers often hop as small polarons."}}, "run_times": {"this_property": ["r²SCAN+U single point with band energies, 21 runs (20 atoms, 96 k-points, spin-polarised): from 45 s (bands at 2 k-points) to 8.0 min (bands at 1,067 k-points) on 16 vCPUs, summing to 75 min.", "BoltzTraP2, band interpolation and Boltzmann transport (20 atoms, 10 bands, 345 irreducible k-points): 16 s on 4 vCPUs (AMD EPYC).", "BoltzTraP2, band interpolation and Boltzmann transport, 2 runs (20 atoms, 10 bands): 50 s (981 irreducible k-points) and 5.7 min (2,769 irreducible k-points) on 32 vCPUs (Intel Xeon).", "Together these used 24 vCPU-hours."]}}